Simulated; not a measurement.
{"formula": "SrFe2Al9", "space_group": "P6/mmm", "property": "orbital make-up of the electronic states", "method": {"name": "r²SCAN, with Löwdin's projections of the states", "program": "our DFT code", "known_error": "In our tests on 61 crystals, our DFT code and VASP agreed within 0.05 eV on a centre and 1 point on a share nine times in ten, but another choice of orbitals often changes a share by 10 to 60% of itself, and typically moves a centre by 0.1 eV, or by 0.3 for an early metal's d and 0.7 for a metal's p."}, "notes": ["Our DFT code projects the states on free atoms' orbitals, made orthogonal by Löwdin's method, and our own script averages over energy, so counts and shares are approximate.", "A shell's centre is the mean energy of the middle 80% of its filled states, over all its element's atoms, and its marks are the means around their 10% and 90% points. Its count includes its share of the bonds, so a formally empty shell has one too.", "Energies are from the Fermi level, and states are counted down to −12 eV, or −17 for Al 3p. A shell may have gaps between its marks, so its centre is a mean and needn't be a level. Weight in a distant band can pull a mark far out, and the centre too.", "Densities of states are of both spins, and are converged to about 5%, except beside narrow peaks and in dips. Those at the Fermi level are averaged over about 0.1 eV, so beside a steep edge they take in its tail.", "The rest of the states lies in shells that aren't named, such as most elements' outer s, or in no orbital, as between the atoms. Most metals' empty p shells aren't projected on, so their neighbours' counts and shares take in part of that weight.", "The empty d shell of Sr is projected on for the shares, and not for the counts.", "The d shell of Sr is wide enough to take in part of the neighbours' states, so its weight at the Fermi level can be too high.", "The remaining notes are on the crystal's structure and ground state.", "r²SCAN can give a metal moments that are too large, or that the real one lacks, and can choose the wrong order."], "values": {"filled_shells": {"Fe 3d": {"electrons_per_atom": 7.2, "centre_eV": -1.67, "lower_mark_eV": -3.4, "upper_mark_eV": -0.4}, "Al 3p": {"electrons_per_atom": 2.2, "centre_eV": -3.3, "lower_mark_eV": -7.5, "upper_mark_eV": -0.6}}, "states_at_the_fermi_level_per_eV_per_atom": 0.39, "mean_states_per_eV_per_atom_in_ranges_from_the_fermi_level": {"−1.5 to 0 eV": 0.72, "−0.3 to 0 eV": 0.51, "0 to 0.3 eV": 0.27, "0 to 1.5 eV": 0.26}, "shares_at_the_fermi_level_percent": {"Al 3p": 50, "Fe 3d": 39, "Sr 4d": 3, "the rest": 8}, "states_at_the_fermi_level_per_eV_per_atom_of_its_element": {"Sr 4d": 0.15, "Fe 3d": 0.92, "Al 3p": 0.26}}, "structure": {"cell": {"a": 7.952, "c": 3.877}, "sites": [["Sr", "1a", 0, 0, 0], ["Fe", "2c", "1/3", "2/3", 0], ["Al", "3f", 0.5, 0, 0], ["Al", "6m", 0.2152, 0.4304, 0.5]], "relaxed_in": "r²SCAN", "starting_structure": "a calculated one, made by putting other elements into a structure from the Materials Project or the Crystallography Open Database and relaxing it with the learned potential PET-OMat"}, "ground_state": {"method": "r²SCAN", "program": "our DFT code", "energy_above_hull_meV_per_atom": 0, "magnetic_order": "antiferromagnetic"}, "notes_on_the_results": {"notes": ["Within 1.5 eV of the Fermi level the density of states, per eV and atom and averaged over about 0.1 eV, is highest (0.95) at −1.25 eV. It stays above half of that from −2.93 to −0.12 eV, which reaches beyond those 1.5 eV. Within 1.5 eV of the Fermi level it is lowest (0.12) at +0.90 eV."]}, "run_times": {"this_property": ["Our DFT code, r²SCAN single point with density of states, 2 runs (24 atoms, 5×5×5 k-mesh, 900-point k-mesh for the density of states, spin-polarised): 36 to 42 s each on 16 vCPUs (AMD EPYC).", "Of these, the runs added for the analysis of the shells (methods run: r²SCAN) used 11 vCPU-minutes.", "Of these, the runs added for the analysis of the Fermi level (methods run: r²SCAN) used 9.6 vCPU-minutes.", "A calculation may also rest on runs that weren't added for it."]}}